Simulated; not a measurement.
{"material": "amorphous Dy₀.₆Hf₀.₄O₁.₄₆N₀.₁₆ on GaN", "family": "amorphous insulators on GaN and silicon carbide", "design": {"channel": "GaN", "host": "Dy", "guest": "Hf", "share": 0.4, "nitrogen": 0.1}, "what": "one periodic stack of amorphous Dy₀.₆Hf₀.₄O₁.₄₆N₀.₁₆ and GaN(0001), with two interfaces", "formula": "Dy24Ga120Hf16H18N128O65", "method": "Quenched from the melt with the learned potential PET-MAD, and partly relaxed in r²SCAN (our DFT code) with the channel's inner planes held. The barriers use this stack's line-up, HSE06 edges for the channel, and dielectric-dependent PBE0 edges for the vibrating glass. The channel is two mirrored halves, whose backs are capped with hydrogen and face each other across a gap.", "check_against_measurements": {"summary": "Barriers for holes were compared with 18 photoemission values from three groups, mostly of simple oxides on GaN. A change of insulator within one group's values was 0.63 eV off, against 1.03 eV for predicting no change, but among the metal oxides alone it was hardly better than predicting no change. Barriers for electrons failed the same check (1.6 eV off, no better than no change), and oxynitrides, the interface's own dipole and the other properties are unchecked.", "properties": {"barrier for holes": {"bar": "missed, with an error in a change of 0.63 eV, where 0.5 was allowed and predicting no change gives 1.03", "least_change_taken_as_resolved": "0.65 eV"}}, "failed": {"barrier for electrons": "an error in a change of 1.63 eV, against a bar of 0.50 and 1.60 for predicting no change"}}, "known_limit": "Against 12 measured cases on GaN and SiC, ten of this method's conduction edges were within about 0.8 eV, as often high as low. MgO's was about 3 eV too low, and that of an oxide of Al and Ti 1.5 eV too high. So a change in the barrier for electrons between insulators was no better than predicting none. Where our DFT code holds a lanthanide's 4f shell in the core, it uses pslibrary's PAW files with an added f projector. That projector was set by agreement with VASP, so a repeat in VASP isn't wholly independent.", "caveats": ["The learned potential treated Dy as Y. DFT has Dy with its 4f shell in the core, so the edges leave out any 4f levels.", "By our own rule, a cell is partly crystallised if its cations' strongest Bragg peak is over half a perfect crystal's. Glassy ones have 0.15 to 0.4 of it, and some lie between.", "The hybrid's gaps of these glasses can miss those of real films by about 2 eV either way. Silica's is 9.9 eV against a measured 8.9 (Afanas'ev and Stesmans, 2000), and MgO's barriers on GaN are 2.3 eV for holes and 0.1 for electrons, against a measured 1.2 and 2.8 (Supardan and colleagues, 2019)."], "quench_ps": 13.8, "partly_crystallised": false, "strongest_bragg_peak_of_the_cations": 0.331, "barriers_ev": {"electrons": 1.998, "holes": -0.14}, "r2scan_gap_at_one_k_point_ev": 1.623, "largest_force_left_ev_angstrom": 0.262, "structure_from_learned_potential": {"lattice_angstrom": [[9.567, 5.524, 0.0], [-9.567, 5.524, 0.0], [0.0, 0.0, 45.785]], "sites_fractional": [["Ga", 0.9982, 0.4969, 0.6155], ["Ga", 0.1709, 0.8351, 0.6161], ["Ga", 0.0027, 0.0036, 0.6123], ["Ga", 0.1703, 0.3373, 0.6112], ["Ga", 0.3362, 0.6707, 0.604], ["Ga", 0.3363, 0.1745, 0.6168], ["Ga", 0.5018, 0.5016, 0.6081], ["Ga", 0.6673, 0.8288, 0.6197], ["Ga", 0.5035, 0.004, 0.6107], ["Ga", 0.6686, 0.3342, 0.6116], ["Ga", 0.8401, 0.6736, 0.6092], ["Ga", 0.8332, 0.1673, 0.6131], ["N", 0.1653, 0.6663, 0.5997], ["N", 0.3335, 0.005, 0.6006], ["N", 0.1717, 0.1706, 0.5991], ["N", 0.3345, 0.5031, 0.5969], ["N", 0.506, 0.8353, 0.5991], ["N", 0.4999, 0.3315, 0.5982], ["N", 0.669, 0.6717, 0.5982], ["N", 0.83, 0.9962, 0.5999], ["N", 0.6695, 0.1702, 0.5976], ["N", 0.8377, 0.5024, 0.5986], ["N", 0.01, 0.8393, 0.5988], ["N", 0.0021, 0.335, 0.5989], ["Ga", 0.1636, 0.6665, 0.5558], ["Ga", 0.3324, 0.0011, 0.5572], ["Ga", 0.1679, 0.1665, 0.5564], ["Ga", 0.3329, 0.4987, 0.554], ["Ga", 0.5042, 0.8357, 0.5556], ["Ga", 0.4994, 0.3311, 0.5558], ["Ga", 0.6675, 0.6693, 0.5559], ["Ga", 0.8322, 0.9988, 0.5572], ["Ga", 0.668, 0.1678, 0.5555], ["Ga", 0.8339, 0.4996, 0.556], ["Ga", 0.0025, 0.8352, 0.5561], ["Ga", 0.9995, 0.3334, 0.5564], ["N", 0.0, 0.5, 0.5421], ["N", 0.1667, 0.8333, 0.5421], ["N", 0.0, 0.0, 0.5421], ["N", 0.1667, 0.3333, 0.5421], ["N", 0.3333, 0.6667, 0.5421], ["N", 0.3333, 0.1667, 0.5421], ["N", 0.5, 0.5, 0.5421], ["N", 0.6667, 0.8333, 0.5421], ["N", 0.5, 0.0, 0.5421], ["N", 0.6667, 0.3333, 0.5421], ["N", 0.8333, 0.6667, 0.5421], ["N", 0.8333, 0.1667, 0.5421], ["Ga", 0.0, 0.5, 0.4994], ["Ga", 0.1667, 0.8333, 0.4994], ["Ga", 0.0, 0.0, 0.4994], ["Ga", 0.1667, 0.3333, 0.4994], ["Ga", 0.3333, 0.6667, 0.4994], ["Ga", 0.3333, 0.1667, 0.4994], ["Ga", 0.5, 0.5, 0.4994], ["Ga", 0.6667, 0.8333, 0.4994], ["Ga", 0.5, 0.0, 0.4994], ["Ga", 0.6667, 0.3333, 0.4994], ["Ga", 0.8333, 0.6667, 0.4994], ["Ga", 0.8333, 0.1667, 0.4994], ["N", 0.1667, 0.6667, 0.4854], ["N", 0.3333, 1.0, 0.4854], ["N", 0.1667, 0.1667, 0.4854], ["N", 0.3333, 0.5, 0.4854], ["N", 0.5, 0.8333, 0.4854], ["N", 0.5, 0.3333, 0.4854], ["N", 0.6667, 0.6667, 0.4854], ["N", 0.8333, 1.0, 0.4854], ["N", 0.6667, 0.1667, 0.4854], ["N", 0.8333, 0.5, 0.4854], ["N", 0.0, 0.8333, 0.4854], ["N", 1.0, 0.3333, 0.4854], ["Ga", 0.1667, 0.6667, 0.4426], ["Ga", 0.3333, 1.0, 0.4426], ["Ga", 0.1667, 0.1667, 0.4426], ["Ga", 0.3333, 0.5, 0.4426], ["Ga", 0.5, 0.8333, 0.4426], ["Ga", 0.5, 0.3333, 0.4426], ["Ga", 0.6667, 0.6667, 0.4426], ["Ga", 0.8333, 1.0, 0.4426], ["Ga", 0.6667, 0.1667, 0.4426], ["Ga", 0.8333, 0.5, 0.4426], ["Ga", 0.0, 0.8333, 0.4426], ["Ga", 1.0, 0.3333, 0.4426], ["N", 0.0, 0.5, 0.4287], ["N", 0.1667, 0.8333, 0.4287], ["N", 0.0, 0.0, 0.4287], ["N", 0.1667, 0.3333, 0.4287], ["N", 0.3333, 0.6667, 0.4287], ["N", 0.3333, 0.1667, 0.4287], ["N", 0.5, 0.5, 0.4287], ["N", 0.6667, 0.8333, 0.4287], ["N", 0.5, 0.0, 0.4287], ["N", 0.6667, 0.3333, 0.4287], ["N", 0.8333, 0.6667, 0.4287], ["N", 0.8333, 0.1667, 0.4287], ["Ga", 0.0, 0.5, 0.3859], ["Ga", 0.1667, 0.8333, 0.3859], ["Ga", 0.0, 0.0, 0.3859], ["Ga", 0.1667, 0.3333, 0.3859], ["Ga", 0.3333, 0.6667, 0.3859], ["Ga", 0.3333, 0.1667, 0.3859], ["Ga", 0.5, 0.5, 0.3859], ["Ga", 0.6667, 0.8333, 0.3859], ["Ga", 0.5, 0.0, 0.3859], ["Ga", 0.6667, 0.3333, 0.3859], ["Ga", 0.8333, 0.6667, 0.3859], ["Ga", 0.8333, 0.1667, 0.3859], ["N", 0.1667, 0.6667, 0.3719], ["N", 0.3333, 1.0, 0.3719], ["N", 0.1667, 0.1667, 0.3719], ["N", 0.3333, 0.5, 0.3719], ["N", 0.5, 0.8333, 0.3719], ["N", 0.5, 0.3333, 0.3719], ["N", 0.6667, 0.6667, 0.3719], ["N", 0.8333, 1.0, 0.3719], ["N", 0.6667, 0.1667, 0.3719], ["N", 0.8333, 0.5, 0.3719], ["N", 0.0, 0.8333, 0.3719], ["N", 1.0, 0.3333, 0.3719], ["H", 0.3333, 1.0, 0.3497], ["H", 0.1667, 0.1667, 0.3497], ["H", 0.3333, 0.5, 0.3497], ["H", 0.5, 0.8333, 0.3497], ["H", 0.6667, 0.6667, 0.3497], ["H", 0.6667, 0.1667, 0.3497], ["H", 0.8333, 0.5, 0.3497], ["H", 0.0, 0.8333, 0.3497], ["H", 1.0, 0.3333, 0.3497], ["Ga", 0.0053, 0.5062, 0.0005], ["Ga", 0.1682, 0.8414, 0.999], ["Ga", 0.9965, 0.0014, 0.9965], ["Ga", 0.1625, 0.3334, 0.0008], ["Ga", 0.3332, 0.6675, 0.0091], ["Ga", 0.3284, 0.1681, 0.0005], ["Ga", 0.4966, 0.5037, 0.9997], ["Ga", 0.6674, 0.8341, 0.0003], ["Ga", 0.4985, 0.0046, 0.0002], ["Ga", 0.6662, 0.3343, 0.0073], ["Ga", 0.8176, 0.6542, 0.9946], ["Ga", 0.8349, 0.1724, 0.9997], ["N", 0.1686, 0.6748, 0.0149], ["N", 0.3324, 0.0041, 0.0147], ["N", 0.1624, 0.1665, 0.0143], ["N", 0.3289, 0.4984, 0.0156], ["N", 0.5003, 0.8373, 0.0141], ["N", 0.4985, 0.3363, 0.0135], ["N", 0.6643, 0.6664, 0.0143], ["N", 0.8321, 0.0036, 0.0134], ["N", 0.6666, 0.1675, 0.0148], ["N", 0.8351, 0.5015, 0.0136], ["N", 0.9921, 0.8281, 0.011], ["N", 0.999, 0.3376, 0.0149], ["Ga", 0.1651, 0.6682, 0.0579], ["Ga", 0.3326, 0.0001, 0.0568], ["Ga", 0.165, 0.1655, 0.0565], ["Ga", 0.3326, 0.4976, 0.0582], ["Ga", 0.5028, 0.836, 0.0577], ["Ga", 0.4979, 0.3334, 0.0573], ["Ga", 0.6676, 0.6669, 0.0563], ["Ga", 0.8345, 0.0009, 0.0561], ["Ga", 0.6674, 0.1655, 0.0577], ["Ga", 0.8354, 0.5029, 0.057], ["Ga", 0.998, 0.8327, 0.0547], ["Ga", 0.9998, 0.3335, 0.0569], ["N", 0.0, 0.5, 0.0707], ["N", 0.1667, 0.8333, 0.0707], ["N", 0.0, 0.0, 0.0707], ["N", 0.1667, 0.3333, 0.0707], ["N", 0.3333, 0.6667, 0.0707], ["N", 0.3333, 0.1667, 0.0707], ["N", 0.5, 0.5, 0.0707], ["N", 0.6667, 0.8333, 0.0707], ["N", 0.5, 0.0, 0.0707], ["N", 0.6667, 0.3333, 0.0707], ["N", 0.8333, 0.6667, 0.0707], ["N", 0.8333, 0.1667, 0.0707], ["Ga", 0.0, 0.5, 0.1135], ["Ga", 0.1667, 0.8333, 0.1135], ["Ga", 0.0, 0.0, 0.1135], ["Ga", 0.1667, 0.3333, 0.1135], ["Ga", 0.3333, 0.6667, 0.1135], ["Ga", 0.3333, 0.1667, 0.1135], ["Ga", 0.5, 0.5, 0.1135], ["Ga", 0.6667, 0.8333, 0.1135], ["Ga", 0.5, 0.0, 0.1135], ["Ga", 0.6667, 0.3333, 0.1135], ["Ga", 0.8333, 0.6667, 0.1135], ["Ga", 0.8333, 0.1667, 0.1135], ["N", 0.1667, 0.6667, 0.1274], ["N", 0.3333, 1.0, 0.1274], ["N", 0.1667, 0.1667, 0.1274], ["N", 0.3333, 0.5, 0.1274], ["N", 0.5, 0.8333, 0.1274], ["N", 0.5, 0.3333, 0.1274], ["N", 0.6667, 0.6667, 0.1274], ["N", 0.8333, 1.0, 0.1274], ["N", 0.6667, 0.1667, 0.1274], ["N", 0.8333, 0.5, 0.1274], ["N", 0.0, 0.8333, 0.1274], ["N", 1.0, 0.3333, 0.1274], ["Ga", 0.1667, 0.6667, 0.1702], ["Ga", 0.3333, 1.0, 0.1702], ["Ga", 0.1667, 0.1667, 0.1702], ["Ga", 0.3333, 0.5, 0.1702], ["Ga", 0.5, 0.8333, 0.1702], ["Ga", 0.5, 0.3333, 0.1702], ["Ga", 0.6667, 0.6667, 0.1702], ["Ga", 0.8333, 1.0, 0.1702], ["Ga", 0.6667, 0.1667, 0.1702], ["Ga", 0.8333, 0.5, 0.1702], ["Ga", 0.0, 0.8333, 0.1702], ["Ga", 1.0, 0.3333, 0.1702], ["N", 0.0, 0.5, 0.1842], ["N", 0.1667, 0.8333, 0.1842], ["N", 0.0, 0.0, 0.1842], ["N", 0.1667, 0.3333, 0.1842], ["N", 0.3333, 0.6667, 0.1842], ["N", 0.3333, 0.1667, 0.1842], ["N", 0.5, 0.5, 0.1842], ["N", 0.6667, 0.8333, 0.1842], ["N", 0.5, 0.0, 0.1842], ["N", 0.6667, 0.3333, 0.1842], ["N", 0.8333, 0.6667, 0.1842], ["N", 0.8333, 0.1667, 0.1842], ["Ga", 0.0, 0.5, 0.2269], ["Ga", 0.1667, 0.8333, 0.2269], ["Ga", 0.0, 0.0, 0.2269], ["Ga", 0.1667, 0.3333, 0.2269], ["Ga", 0.3333, 0.6667, 0.2269], ["Ga", 0.3333, 0.1667, 0.2269], ["Ga", 0.5, 0.5, 0.2269], ["Ga", 0.6667, 0.8333, 0.2269], ["Ga", 0.5, 0.0, 0.2269], ["Ga", 0.6667, 0.3333, 0.2269], ["Ga", 0.8333, 0.6667, 0.2269], ["Ga", 0.8333, 0.1667, 0.2269], ["N", 0.1667, 0.6667, 0.2409], ["N", 0.3333, 1.0, 0.2409], ["N", 0.1667, 0.1667, 0.2409], ["N", 0.3333, 0.5, 0.2409], ["N", 0.5, 0.8333, 0.2409], ["N", 0.5, 0.3333, 0.2409], ["N", 0.6667, 0.6667, 0.2409], ["N", 0.8333, 1.0, 0.2409], ["N", 0.6667, 0.1667, 0.2409], ["N", 0.8333, 0.5, 0.2409], ["N", 0.0, 0.8333, 0.2409], ["N", 1.0, 0.3333, 0.2409], ["H", 0.3333, 1.0, 0.2632], ["H", 0.1667, 0.1667, 0.2632], ["H", 0.3333, 0.5, 0.2632], ["H", 0.5, 0.8333, 0.2632], ["H", 0.6667, 0.6667, 0.2632], ["H", 0.6667, 0.1667, 0.2632], ["H", 0.8333, 0.5, 0.2632], ["H", 0.0, 0.8333, 0.2632], ["H", 1.0, 0.3333, 0.2632], ["O", 0.3887, 0.8261, 0.6992], ["O", 0.4728, 0.9525, 0.8403], ["Dy", 0.0061, 0.5444, 0.8718], ["Dy", 0.3643, 0.0072, 0.6793], ["O", 0.6006, 0.5997, 0.8316], ["Dy", 0.7095, 0.4316, 0.9152], ["O", 0.4591, 0.7075, 0.9122], ["O", 0.6242, 0.4958, 0.7866], ["O", 0.2343, 0.2665, 0.7167], ["O", 0.222, 0.0628, 0.8444], ["N", 0.7372, 0.7414, 0.7464], ["Hf", 0.9744, 0.4842, 0.7601], ["O", 0.2795, 0.3429, 0.9043], ["O", 0.5179, 0.0074, 0.6502], ["O", 0.4323, 0.938, 0.7796], ["O", 0.1499, 0.3298, 0.9608], ["N", 0.6597, 0.8231, 0.6625], ["O", 0.6777, 0.3607, 0.652], ["O", 0.4922, 0.2841, 0.8359], ["Dy", 0.3895, 0.0666, 0.8118], ["O", 0.3374, 0.024, 0.7279], ["O", 0.1572, 0.5219, 0.909], ["O", 0.0891, 0.4054, 0.859], ["O", 0.3834, 0.6792, 0.8559], ["O", 0.9043, 0.0749, 0.8296], ["Dy", 0.884, 0.8606, 0.6816], ["O", 0.2155, 0.0611, 0.9082], ["Dy", 0.2499, 0.4766, 0.7463], ["Dy", 0.0724, 0.0617, 0.8096], ["Hf", 0.2768, 0.4906, 0.8771], ["O", 0.6594, 0.8316, 0.9604], ["O", 0.7943, 0.5213, 0.8686], ["O", 0.8421, 0.1993, 0.9599], ["Dy", 0.6943, 0.0602, 0.81], ["Hf", 0.9534, 0.8473, 0.7511], ["O", 0.1582, 0.9287, 0.7814], ["O", 0.745, 0.0877, 0.7628], ["O", 0.007, 0.4945, 0.6557], ["Dy", 0.677, 0.4978, 0.7399], ["Dy", 0.8024, 0.0044, 0.9315], ["O", 0.9559, 0.6708, 0.7561], ["O", 0.1909, 0.8547, 0.9587], ["Hf", 0.5949, 0.6563, 0.9338], ["Hf", 0.9267, 0.1669, 0.7444], ["O", 0.4952, 0.4925, 0.6481], ["Dy", 0.8248, 0.3505, 0.6877], ["Dy", 0.5835, 0.1458, 0.7482], ["O", 0.0124, 0.0181, 0.6523], ["N", 0.0424, 0.3471, 0.7669], ["Dy", 0.9031, 0.1932, 0.8667], ["Hf", 0.6792, 0.5276, 0.6674], ["Dy", 0.1957, 0.8956, 0.8748], ["Hf", 0.1625, 0.1835, 0.935], ["Hf", 0.3886, 0.0637, 0.9333], ["Hf", 0.434, 0.4114, 0.8106], ["Dy", 0.0152, 0.1961, 0.6752], ["Dy", 0.5248, 0.7172, 0.7101], ["Dy", 0.3685, 0.2491, 0.8757], ["O", 0.4116, 0.7028, 0.7489], ["Hf", 0.6767, 0.0164, 0.6748], ["N", 0.9959, 0.0084, 0.9555], ["Dy", 0.7134, 0.3801, 0.8236], ["O", 0.4683, 0.5208, 0.9617], ["O", 0.371, 0.5265, 0.79], ["O", 0.5441, 0.5082, 0.7024], ["O", 0.8945, 0.8067, 0.8032], ["O", 0.2, 0.3531, 0.6515], ["O", 0.8011, 0.8112, 0.909], ["O", 0.9952, 0.1917, 0.9123], ["O", 0.3183, 0.1721, 0.9604], ["O", 0.912, 0.5133, 0.8016], ["O", 0.6324, 0.1361, 0.7018], ["Dy", 0.1924, 0.6354, 0.6813], ["O", 0.503, 0.0301, 0.9613], ["O", 0.6165, 0.8327, 0.8048], ["O", 0.2959, 0.2182, 0.7888], ["O", 0.3231, 0.384, 0.8472], ["O", 0.4772, 0.2815, 0.7435], ["O", 0.1979, 0.8233, 0.6558], ["O", 0.9735, 0.3013, 0.7097], ["O", 0.6051, 0.1975, 0.7953], ["O", 0.7834, 0.3652, 0.7425], ["O", 0.7997, 0.5345, 0.6992], ["O", 0.0283, 0.0648, 0.7609], ["Hf", 0.0009, 0.3618, 0.9359], ["O", 0.7756, 0.2431, 0.8421], ["Dy", 0.3854, 0.7317, 0.8066], ["Hf", 0.0473, 0.7235, 0.8024], ["N", 0.118, 0.7332, 0.8422], ["O", 0.3468, 0.1948, 0.6587], ["O", 0.8372, 0.6915, 0.6492], ["O", 0.0627, 0.7201, 0.9054], ["N", 0.7758, 0.612, 0.954], ["Dy", 0.9683, 0.8032, 0.9367], ["Dy", 0.2434, 0.7153, 0.9322], ["Dy", 0.7339, 0.6785, 0.8678], ["O", 0.3216, 0.5365, 0.696], ["O", 0.8431, 0.0233, 0.7041], ["O", 0.0479, 0.9117, 0.714], ["O", 0.1243, 0.5876, 0.7265], ["N", 0.3676, 0.9088, 0.9035], ["N", 0.8292, 0.1768, 0.6539], ["Dy", 0.2849, 0.8102, 0.7452], ["O", 0.5153, 0.2344, 0.9105], ["Hf", 0.4952, 0.8673, 0.8792], ["O", 0.6985, 0.9954, 0.888], ["Hf", 0.3535, 0.3784, 0.6794], ["Hf", 0.2729, 0.149, 0.7455], ["Hf", 0.6884, 0.711, 0.7918], ["O", 0.0515, 0.5313, 0.9616], ["O", 0.8696, 0.3715, 0.9074], ["O", 0.1779, 0.6662, 0.7833], ["O", 0.5905, 0.5345, 0.8995]]}, "structure_after_r2scan": {"lattice_angstrom": [[9.567, 5.524, 0.0], [-9.567, 5.524, 0.0], [0.0, 0.0, 45.785]], "sites_fractional": [["Ga", 0.9995, 0.496, 0.6159], ["Ga", 0.1733, 0.8343, 0.6166], ["Ga", 0.0037, 0.0033, 0.6124], ["Ga", 0.1716, 0.3369, 0.6116], ["Ga", 0.3373, 0.6703, 0.6046], ["Ga", 0.3374, 0.1734, 0.617], ["Ga", 0.5024, 0.5007, 0.6085], ["Ga", 0.6682, 0.8281, 0.6197], ["Ga", 0.5046, 0.0031, 0.6109], ["Ga", 0.6695, 0.3343, 0.6118], ["Ga", 0.8418, 0.6735, 0.6094], ["Ga", 0.8341, 0.1668, 0.6134], ["N", 0.1661, 0.6655, 0.5997], ["N", 0.3349, 0.0043, 0.6006], ["N", 0.1731, 0.1705, 0.5992], ["N", 0.3356, 0.5026, 0.597], ["N", 0.5068, 0.8347, 0.5989], ["N", 0.5008, 0.3311, 0.5982], ["N", 0.6701, 0.6704, 0.5983], ["N", 0.8315, 0.9961, 0.5998], ["N", 0.6704, 0.1703, 0.5977], ["N", 0.8392, 0.5023, 0.5987], ["N", 0.0117, 0.8392, 0.599], ["N", 0.0035, 0.3346, 0.599], ["Ga", 0.1636, 0.6664, 0.5562], ["Ga", 0.3326, 0.0012, 0.5575], ["Ga", 0.1681, 0.1666, 0.5567], ["Ga", 0.3329, 0.4986, 0.5544], ["Ga", 0.5042, 0.8357, 0.5558], ["Ga", 0.4994, 0.3309, 0.556], ["Ga", 0.6676, 0.6692, 0.5561], ["Ga", 0.8323, 0.9988, 0.5574], ["Ga", 0.668, 0.1678, 0.5558], ["Ga", 0.8342, 0.4998, 0.5563], ["Ga", 0.0027, 0.8353, 0.5564], ["Ga", 0.9997, 0.3333, 0.5567], ["N", 0.0, 0.5, 0.5421], ["N", 0.1667, 0.8333, 0.5421], ["N", 0.0, 0.0, 0.5421], ["N", 0.1667, 0.3333, 0.5421], ["N", 0.3333, 0.6667, 0.5421], ["N", 0.3333, 0.1667, 0.5421], ["N", 0.5, 0.5, 0.5421], ["N", 0.6667, 0.8333, 0.5421], ["N", 0.5, 0.0, 0.5421], ["N", 0.6667, 0.3333, 0.5421], ["N", 0.8333, 0.6667, 0.5421], ["N", 0.8333, 0.1667, 0.5421], ["Ga", 0.0, 0.5, 0.4994], ["Ga", 0.1667, 0.8333, 0.4994], ["Ga", 0.0, 0.0, 0.4994], ["Ga", 0.1667, 0.3333, 0.4994], ["Ga", 0.3333, 0.6667, 0.4994], ["Ga", 0.3333, 0.1667, 0.4994], ["Ga", 0.5, 0.5, 0.4994], ["Ga", 0.6667, 0.8333, 0.4994], ["Ga", 0.5, 0.0, 0.4994], ["Ga", 0.6667, 0.3333, 0.4994], ["Ga", 0.8333, 0.6667, 0.4994], ["Ga", 0.8333, 0.1667, 0.4994], ["N", 0.1667, 0.6667, 0.4854], ["N", 0.3333, 1.0, 0.4854], ["N", 0.1667, 0.1667, 0.4854], ["N", 0.3333, 0.5, 0.4854], ["N", 0.5, 0.8333, 0.4854], ["N", 0.5, 0.3333, 0.4854], ["N", 0.6667, 0.6667, 0.4854], ["N", 0.8333, 1.0, 0.4854], ["N", 0.6667, 0.1667, 0.4854], ["N", 0.8333, 0.5, 0.4854], ["N", 0.0, 0.8333, 0.4854], ["N", 1.0, 0.3333, 0.4854], ["Ga", 0.1667, 0.6667, 0.4426], ["Ga", 0.3333, 1.0, 0.4426], ["Ga", 0.1667, 0.1667, 0.4426], ["Ga", 0.3333, 0.5, 0.4426], ["Ga", 0.5, 0.8333, 0.4426], ["Ga", 0.5, 0.3333, 0.4426], ["Ga", 0.6667, 0.6667, 0.4426], ["Ga", 0.8333, 1.0, 0.4426], ["Ga", 0.6667, 0.1667, 0.4426], ["Ga", 0.8333, 0.5, 0.4426], ["Ga", 0.0, 0.8333, 0.4426], ["Ga", 1.0, 0.3333, 0.4426], ["N", 0.0, 0.5, 0.4287], ["N", 0.1667, 0.8333, 0.4287], ["N", 0.0, 0.0, 0.4287], ["N", 0.1667, 0.3333, 0.4287], ["N", 0.3333, 0.6667, 0.4287], ["N", 0.3333, 0.1667, 0.4287], ["N", 0.5, 0.5, 0.4287], ["N", 0.6667, 0.8333, 0.4287], ["N", 0.5, 0.0, 0.4287], ["N", 0.6667, 0.3333, 0.4287], ["N", 0.8333, 0.6667, 0.4287], ["N", 0.8333, 0.1667, 0.4287], ["Ga", 0.0, 0.5, 0.3859], ["Ga", 0.1667, 0.8333, 0.3859], ["Ga", 0.0, 0.0, 0.3859], ["Ga", 0.1667, 0.3333, 0.3859], ["Ga", 0.3333, 0.6667, 0.3859], ["Ga", 0.3333, 0.1667, 0.3859], ["Ga", 0.5, 0.5, 0.3859], ["Ga", 0.6667, 0.8333, 0.3859], ["Ga", 0.5, 0.0, 0.3859], ["Ga", 0.6667, 0.3333, 0.3859], ["Ga", 0.8333, 0.6667, 0.3859], ["Ga", 0.8333, 0.1667, 0.3859], ["N", 0.1667, 0.6667, 0.3719], ["N", 0.3333, 1.0, 0.3719], ["N", 0.1667, 0.1667, 0.3719], ["N", 0.3333, 0.5, 0.3719], ["N", 0.5, 0.8333, 0.3719], ["N", 0.5, 0.3333, 0.3719], ["N", 0.6667, 0.6667, 0.3719], ["N", 0.8333, 1.0, 0.3719], ["N", 0.6667, 0.1667, 0.3719], ["N", 0.8333, 0.5, 0.3719], ["N", 0.0, 0.8333, 0.3719], ["N", 1.0, 0.3333, 0.3719], ["H", 0.3333, 1.0, 0.3497], ["H", 0.1667, 0.1667, 0.3497], ["H", 0.3333, 0.5, 0.3497], ["H", 0.5, 0.8333, 0.3497], ["H", 0.6667, 0.6667, 0.3497], ["H", 0.6667, 0.1667, 0.3497], ["H", 0.8333, 0.5, 0.3497], ["H", 0.0, 0.8333, 0.3497], ["H", 1.0, 0.3333, 0.3497], ["Ga", 0.0023, 0.5006, 0.0005], ["Ga", 0.1662, 0.8377, 0.9991], ["Ga", 0.9938, 0.9959, 0.9959], ["Ga", 0.1608, 0.3286, 0.0002], ["Ga", 0.3324, 0.6648, 0.0087], ["Ga", 0.3265, 0.1642, 0.9999], ["Ga", 0.4959, 0.5004, 0.9987], ["Ga", 0.6649, 0.8296, 0.9992], ["Ga", 0.4977, 0.0032, 0.0002], ["Ga", 0.6652, 0.3325, 0.0062], ["Ga", 0.8161, 0.6504, 0.9943], ["Ga", 0.8323, 0.1667, 0.9995], ["N", 0.1669, 0.6704, 0.0146], ["N", 0.331, 0.0013, 0.0147], ["N", 0.1608, 0.1627, 0.0141], ["N", 0.3279, 0.4953, 0.0149], ["N", 0.4995, 0.8351, 0.0138], ["N", 0.4968, 0.3329, 0.0132], ["N", 0.6622, 0.6631, 0.0139], ["N", 0.8294, 0.9983, 0.0132], ["N", 0.6661, 0.1662, 0.0149], ["N", 0.834, 0.4986, 0.0139], ["N", 0.9911, 0.825, 0.0114], ["N", 0.9977, 0.3327, 0.0147], ["Ga", 0.1649, 0.6679, 0.0575], ["Ga", 0.3324, 0.0, 0.0566], ["Ga", 0.1646, 0.1649, 0.0561], ["Ga", 0.3325, 0.4969, 0.0576], ["Ga", 0.5027, 0.8358, 0.0572], ["Ga", 0.4979, 0.3331, 0.0568], ["Ga", 0.6674, 0.6666, 0.0559], ["Ga", 0.8341, 1.0, 0.0557], ["Ga", 0.6675, 0.1658, 0.0574], ["Ga", 0.8349, 0.5024, 0.0568], ["Ga", 0.9975, 0.8322, 0.0546], ["Ga", 0.9997, 0.3328, 0.0566], ["N", 0.0, 0.5, 0.0707], ["N", 0.1667, 0.8333, 0.0707], ["N", 0.0, 0.0, 0.0707], ["N", 0.1667, 0.3333, 0.0707], ["N", 0.3333, 0.6667, 0.0707], ["N", 0.3333, 0.1667, 0.0707], ["N", 0.5, 0.5, 0.0707], ["N", 0.6667, 0.8333, 0.0707], ["N", 0.5, 0.0, 0.0707], ["N", 0.6667, 0.3333, 0.0707], ["N", 0.8333, 0.6667, 0.0707], ["N", 0.8333, 0.1667, 0.0707], ["Ga", 0.0, 0.5, 0.1135], ["Ga", 0.1667, 0.8333, 0.1135], ["Ga", 0.0, 0.0, 0.1135], ["Ga", 0.1667, 0.3333, 0.1135], ["Ga", 0.3333, 0.6667, 0.1135], ["Ga", 0.3333, 0.1667, 0.1135], ["Ga", 0.5, 0.5, 0.1135], ["Ga", 0.6667, 0.8333, 0.1135], ["Ga", 0.5, 0.0, 0.1135], ["Ga", 0.6667, 0.3333, 0.1135], ["Ga", 0.8333, 0.6667, 0.1135], ["Ga", 0.8333, 0.1667, 0.1135], ["N", 0.1667, 0.6667, 0.1274], ["N", 0.3333, 1.0, 0.1274], ["N", 0.1667, 0.1667, 0.1274], ["N", 0.3333, 0.5, 0.1274], ["N", 0.5, 0.8333, 0.1274], ["N", 0.5, 0.3333, 0.1274], ["N", 0.6667, 0.6667, 0.1274], ["N", 0.8333, 1.0, 0.1274], ["N", 0.6667, 0.1667, 0.1274], ["N", 0.8333, 0.5, 0.1274], ["N", 0.0, 0.8333, 0.1274], ["N", 1.0, 0.3333, 0.1274], ["Ga", 0.1667, 0.6667, 0.1702], ["Ga", 0.3333, 1.0, 0.1702], ["Ga", 0.1667, 0.1667, 0.1702], ["Ga", 0.3333, 0.5, 0.1702], ["Ga", 0.5, 0.8333, 0.1702], ["Ga", 0.5, 0.3333, 0.1702], ["Ga", 0.6667, 0.6667, 0.1702], ["Ga", 0.8333, 1.0, 0.1702], ["Ga", 0.6667, 0.1667, 0.1702], ["Ga", 0.8333, 0.5, 0.1702], ["Ga", 0.0, 0.8333, 0.1702], ["Ga", 1.0, 0.3333, 0.1702], ["N", 0.0, 0.5, 0.1842], ["N", 0.1667, 0.8333, 0.1842], ["N", 0.0, 0.0, 0.1842], ["N", 0.1667, 0.3333, 0.1842], ["N", 0.3333, 0.6667, 0.1842], ["N", 0.3333, 0.1667, 0.1842], ["N", 0.5, 0.5, 0.1842], ["N", 0.6667, 0.8333, 0.1842], ["N", 0.5, 0.0, 0.1842], ["N", 0.6667, 0.3333, 0.1842], ["N", 0.8333, 0.6667, 0.1842], ["N", 0.8333, 0.1667, 0.1842], ["Ga", 0.0, 0.5, 0.2269], ["Ga", 0.1667, 0.8333, 0.2269], ["Ga", 0.0, 0.0, 0.2269], ["Ga", 0.1667, 0.3333, 0.2269], ["Ga", 0.3333, 0.6667, 0.2269], ["Ga", 0.3333, 0.1667, 0.2269], ["Ga", 0.5, 0.5, 0.2269], ["Ga", 0.6667, 0.8333, 0.2269], ["Ga", 0.5, 0.0, 0.2269], ["Ga", 0.6667, 0.3333, 0.2269], ["Ga", 0.8333, 0.6667, 0.2269], ["Ga", 0.8333, 0.1667, 0.2269], ["N", 0.1667, 0.6667, 0.2409], ["N", 0.3333, 1.0, 0.2409], ["N", 0.1667, 0.1667, 0.2409], ["N", 0.3333, 0.5, 0.2409], ["N", 0.5, 0.8333, 0.2409], ["N", 0.5, 0.3333, 0.2409], ["N", 0.6667, 0.6667, 0.2409], ["N", 0.8333, 1.0, 0.2409], ["N", 0.6667, 0.1667, 0.2409], ["N", 0.8333, 0.5, 0.2409], ["N", 0.0, 0.8333, 0.2409], ["N", 1.0, 0.3333, 0.2409], ["H", 0.3333, 1.0, 0.2632], ["H", 0.1667, 0.1667, 0.2632], ["H", 0.3333, 0.5, 0.2632], ["H", 0.5, 0.8333, 0.2632], ["H", 0.6667, 0.6667, 0.2632], ["H", 0.6667, 0.1667, 0.2632], ["H", 0.8333, 0.5, 0.2632], ["H", 0.0, 0.8333, 0.2632], ["H", 1.0, 0.3333, 0.2632], ["O", 0.3877, 0.8224, 0.7008], ["O", 0.4018, 0.921, 0.8443], ["Dy", 0.9925, 0.5276, 0.8738], ["Dy", 0.3707, 0.0058, 0.6802], ["O", 0.6113, 0.5931, 0.8324], ["Dy", 0.6954, 0.4061, 0.9157], ["O", 0.4532, 0.6845, 0.9089], ["O", 0.6111, 0.4887, 0.7856], ["O", 0.224, 0.2597, 0.7157], ["O", 0.2133, 0.0539, 0.844], ["N", 0.7233, 0.7359, 0.7459], ["Hf", 0.9652, 0.4783, 0.7605], ["O", 0.2713, 0.3266, 0.904], ["O", 0.5194, 0.0013, 0.65], ["O", 0.4309, 0.9295, 0.7807], ["O", 0.1448, 0.3153, 0.9604], ["N", 0.6613, 0.8218, 0.662], ["O", 0.6795, 0.3637, 0.6518], ["O", 0.4819, 0.2714, 0.8349], ["Dy", 0.3789, 0.0583, 0.8109], ["O", 0.3341, 0.0179, 0.7288], ["O", 0.1468, 0.5029, 0.9094], ["O", 0.0762, 0.3903, 0.859], ["O", 0.3509, 0.663, 0.8551], ["O", 0.8952, 0.0684, 0.8275], ["Dy", 0.8852, 0.8609, 0.6817], ["O", 0.2037, 0.0394, 0.9073], ["Dy", 0.2425, 0.4682, 0.7467], ["Dy", 0.0662, 0.0524, 0.8095], ["Hf", 0.2655, 0.4762, 0.8771], ["O", 0.6509, 0.819, 0.9593], ["O", 0.7746, 0.4775, 0.8702], ["O", 0.8354, 0.1829, 0.9597], ["Dy", 0.6931, 0.0526, 0.8069], ["Hf", 0.9393, 0.8409, 0.7516], ["O", 0.1477, 0.919, 0.7822], ["O", 0.7389, 0.0812, 0.7606], ["O", 0.0088, 0.4925, 0.656], ["Dy", 0.6718, 0.4931, 0.7398], ["Dy", 0.7944, 0.9902, 0.9303], ["O", 0.9413, 0.6635, 0.7562], ["O", 0.1873, 0.8465, 0.9591], ["Hf", 0.5944, 0.6441, 0.9318], ["Hf", 0.9252, 0.1654, 0.7442], ["O", 0.4943, 0.4899, 0.6481], ["Dy", 0.8219, 0.3487, 0.688], ["Dy", 0.575, 0.1424, 0.7474], ["O", 0.013, 0.018, 0.6523], ["N", 0.0344, 0.3424, 0.7677], ["Dy", 0.8894, 0.1766, 0.8661], ["Hf", 0.6805, 0.5298, 0.6676], ["Dy", 0.1957, 0.882, 0.8719], ["Hf", 0.1564, 0.1684, 0.9342], ["Hf", 0.3769, 0.0448, 0.9332], ["Hf", 0.4277, 0.4009, 0.8106], ["Dy", 0.019, 0.1979, 0.6758], ["Dy", 0.523, 0.7151, 0.7128], ["Dy", 0.3588, 0.2327, 0.8751], ["O", 0.3999, 0.6941, 0.7507], ["Hf", 0.6792, 0.0142, 0.6753], ["N", 0.988, 0.9945, 0.955], ["Dy", 0.704, 0.3648, 0.8246], ["O", 0.4692, 0.5099, 0.9603], ["O", 0.364, 0.5178, 0.7905], ["O", 0.5434, 0.5077, 0.7022], ["O", 0.8819, 0.8081, 0.7998], ["O", 0.2024, 0.354, 0.6516], ["O", 0.7995, 0.7999, 0.9082], ["O", 0.9873, 0.1764, 0.9117], ["O", 0.3103, 0.1603, 0.96], ["O", 0.8947, 0.5014, 0.8006], ["O", 0.6251, 0.1329, 0.7006], ["Dy", 0.1921, 0.6318, 0.683], ["O", 0.504, 0.0346, 0.9617], ["O", 0.6033, 0.8232, 0.8067], ["O", 0.29, 0.2108, 0.788], ["O", 0.3206, 0.3774, 0.8474], ["O", 0.4677, 0.2771, 0.7413], ["O", 0.205, 0.8219, 0.6558], ["O", 0.9733, 0.3027, 0.7096], ["O", 0.5982, 0.1887, 0.7944], ["O", 0.7768, 0.3588, 0.7413], ["O", 0.8004, 0.536, 0.6991], ["O", 0.0253, 0.0633, 0.7608], ["Hf", 0.9941, 0.3446, 0.9358], ["O", 0.7564, 0.2185, 0.8414], ["Dy", 0.3737, 0.7185, 0.8062], ["Hf", 0.0205, 0.713, 0.8034], ["N", 0.0167, 0.7194, 0.8467], ["O", 0.3482, 0.1918, 0.6586], ["O", 0.8398, 0.6925, 0.6493], ["O", 0.0636, 0.7035, 0.9063], ["N", 0.7747, 0.6031, 0.9541], ["Dy", 0.9661, 0.7936, 0.9355], ["Dy", 0.227, 0.6963, 0.9329], ["Dy", 0.7628, 0.6661, 0.8666], ["O", 0.3208, 0.5339, 0.6971], ["O", 0.8431, 0.0235, 0.7037], ["O", 0.0453, 0.9149, 0.7153], ["O", 0.1224, 0.5853, 0.7282], ["N", 0.3583, 0.8872, 0.9057], ["N", 0.8299, 0.1754, 0.654], ["Dy", 0.2769, 0.8061, 0.7472], ["O", 0.5006, 0.2141, 0.9095], ["Hf", 0.4786, 0.8469, 0.8796], ["O", 0.6837, 0.98, 0.8873], ["Hf", 0.3548, 0.3768, 0.68], ["Hf", 0.2618, 0.1406, 0.7447], ["Hf", 0.6737, 0.7017, 0.792], ["O", 0.0427, 0.515, 0.9616], ["O", 0.8605, 0.3518, 0.9076], ["O", 0.1649, 0.6668, 0.7872], ["O", 0.5997, 0.5255, 0.8988]]}, "definitions": "The barrier for holes is the channel's valence edge less the insulator's, and that for electrons is the insulator's conduction edge less the channel's. By our own rule, the glass's valence edge passes over one filled level for every 20 anions, which in oxides usually puts it 0.2 to 0.7 eV under the highest, and with nitrogen can put it further. Its conduction edge passes over up to as many empty levels that are spread over fewer than ten atoms.", "run_times": ["r²SCAN and HSE06 on the channel's crystal in our DFT code (4 atoms): 11 s on 16 vCPUs (Intel Xeon).", "melt, quench and vibrations of the glass with PET-MAD, 6 runs (97 atoms): 1,806 to 2,161 s each on 4 vCPUs (AMD EPYC).", "r²SCAN relaxation of the glass in our DFT code, 6 runs (97 atoms): 147 to 404 s each on 16 vCPUs (AMD EPYC, Intel Xeon).", "levels of the glass in our DFT code, once with HSE06 and twice with dielectric-dependent PBE0, 6 runs (97 atoms): 408 to 1,083 s each on 16 vCPUs (AMD EPYC, Intel Xeon).", "melt and quench of the insulator on the channel with PET-MAD, 10 runs (281 atoms): 650 to 1,600 s each on 16 vCPUs (AMD EPYC, Intel Xeon).", "r²SCAN relaxation of the stack in our DFT code, 10 runs (371 atoms): 415 to 814 s each on 16 vCPUs (AMD EPYC, Intel Xeon)."]}